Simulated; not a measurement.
{"formula": "Sb2Se3", "space_group": "Pnma", "property": "vacancy", "of": {"defect": "Sb vacancy", "site": ["Sb", "4c", 0.0302, 0.25, 0.1709], "charge": 0}, "method": {"name": "r²SCAN+rVV10 supercell, relaxed in a fixed cell", "program": "dft", "known_error": "In 25 pure metals the vacancy's energy was 0.3 eV from the measured one on average and up to 1.1 eV off, and five vacancies other than O's in compounds with a gap were 0.2 to 1.1 eV too low; no alloy or metallic compound was checked, and of magnetic compounds only two oxides, whose O vacancies were 0.3 and 0.9 eV too high."}, "notes": ["It is in a supercell of 60 atoms that repeats every 11.6 Å.", "In the compound the chemical potential of Sb is at most its element's, and wherever it is lower, the vacancy costs less by as much.", "Only the neutral defect was calculated, though in a crystal with a gap a charged one may cost less.", "An element's sites are numbered in the order in which the structure lists them.", "The values leave out spin–orbit coupling.", "The remaining notes are on the crystal's structure and ground state.", "Without spin–orbit coupling, a narrow gap in r²SCAN+rVV10 of a compound of Sb, Te, Hg or Tl can be too wide as well as too narrow."], "values": {"formation_energy_with_its_atom_put_in_its_element_eV": 2.21, "the_same_with_no_atom_moved_eV": 3.25, "element_as": "rhombohedral Sb (space group R-3m)", "change_of_net_moment_muB": 1.0}, "structure": {"cell": {"a": 12.011, "b": 3.989, "c": 11.603}, "sites": [["Sb", "4c", 0.0302, 0.25, 0.1709], ["Sb", "4c", 0.3552, 0.25, 0.9615], ["Se", "4c", 0.0531, 0.25, 0.6287], ["Se", "4c", 0.2104, 0.25, 0.306], ["Se", "4c", 0.3721, 0.25, 0.5542]], "relaxed_in": "r²SCAN+rVV10", "starting_structure": "a measured one from the Crystallography Open Database"}, "ground_state": {"method": "r²SCAN+rVV10", "program": "dft", "energy_above_hull_meV_per_atom": 0, "magnetic_order": "none"}, "notes_on_the_results": {"notes": ["Of the sites that DFT relaxed, the cheapest is Sb1.", "Relaxing moves the nearest atoms: 3 Se by between 0.65 Å inwards and 0.26 Å outwards. The distances that shorten by 0.4 Å or more, to under 3.6 Å, are 1 Se–Se from 3.67 to 2.30 Å, 1 Sb–Se from 3.23 to 2.78 Å and 1 Se–Se from 3.99 to 3.58 Å.", "The crystal's gap in r²SCAN+rVV10 is 1.11 eV, and the vacancy leaves 1.0 empty states about 0.2 eV above the valence band.", "A learned potential (PET-OMat) gave DFT its first guesses. It also pushed the atoms around this vacancy to look for other minima, and the lowest that it reached in that way led DFT to the form that counts. Such a search can miss a still lower one. Eight further starting structures for DFT had a new bond between two of the vacancy's anions. Those gave no clearly lower form. Also relaxed: Sb2 from a pushed guess, 0.06 eV higher (its largest move is Se's 1.18 Å and its shortest new contact is Se–Se at 2.36 Å); Sb1 from a starting structure with bonded anions, 0.21 eV higher (its largest move is Se's 1.19 Å and its shortest new contact is Se–Se at 2.36 Å); Sb2 from a starting structure with bonded anions, 0.23 eV higher (its largest move is Se's 0.93 Å and its shortest new contact is Se–Se at 2.39 Å); Sb1 from its first guess, 0.55 eV higher; Sb2 from its first guess, 0.70 eV higher; Sb1 from a starting structure with bonded anions, 0.76 eV higher; Sb2 from a starting structure with bonded anions, 0.78 eV higher; Sb2 from a starting structure with bonded anions, 0.83 eV higher."]}, "run_times": {"this_property": ["The learned potential PET-OMat, relaxations of a supercell with a vacancy (59 atoms, 2 defect positions): 45 s on 16 vCPUs (Intel Xeon).", "r²SCAN+rVV10 relaxation in a fixed cell, 16 runs (4 k-points): from 30 s (59 atoms, 8 steps) to 2.6 min (59 atoms, spin-polarised, 10 steps) on 16 vCPUs (AMD EPYC), summing to 19 min.", "r²SCAN+rVV10 single point, 31 runs: from 9 s (20 atoms, 81 k-points) to 3.5 min (59 atoms, 3×3×3 k-mesh, spin-polarised) on 16 vCPUs (AMD EPYC), summing to 28 min.", "Together these used 13 vCPU-hours.", "Its runs, timed or not, include those on the perfect crystal, but not any shared ones behind its element's energy."]}}